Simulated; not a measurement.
{"formula": "ZnFeVO4", "space_group": "C2/m", "property": "magnetic ground state among collinear orders", "method": {"name": "r²SCAN+U (U = 2.5 eV on Fe and 1 eV on V)", "program": "dft", "known_error": "On oxides and halides with a U in our tests, it told rightly whether a magnet has a net moment or is an antiferromagnet in 158 of 184, missed measured ordered moments by 0.3 μB on average, and gave an order to 10 of 11 that really have none. Its competing phases and elements may have used one too. Put on one zero, their energies agreed within 0.13 meV per atom in nine of ten, but about one magnetic run in fifty ended in another state."}, "notes": ["The moments are spins alone, and a site's is that within a sphere whose radius is about 0.4 of its atom's shortest bond.", "A label such as V1 counts that element's sites, in the structure's order.", "In our tests on oxides, the gap in r²SCAN with a U missed measured ones by 0.5 eV on average, and was about as often too wide as too narrow.", "With a U, an order of the d orbitals can distort a crystal far more than it really does."], "caution": "Some of these results are doubtful; see the notes after them.", "values": {"magnetic_order": "ferrimagnetic", "kind_of_order_is_decided_in_this_method": true, "net_moment_μB_per_formula_unit": 3.0, "magnetisation_T": 0.47, "site_moments_μB": {"Fe": 3.97, "V1": -1.49, "V2": -1.49, "O2": 0.19, "O1": 0.2, "O3": 0.1}, "list_of_orders": [{"order": "the ground state's order (spins opposed in none of the V1–V2 pairs at 2.97 Å, none of the Fe–Fe pairs at 2.98 Å and all of the Fe–V2 pairs at 2.99 Å)", "energy_meV_per_magnetic_atom": -60}, {"order": "spins opposed in half of the V1–V2 pairs at 2.97 Å, none of the Fe–Fe pairs at 2.98 Å and half of the Fe–V2 pairs at 2.99 Å", "energy_meV_per_magnetic_atom": -50}, {"order": "spins opposed in half of the V1–V2 pairs at 2.97 Å, none of the Fe–Fe pairs at 2.98 Å and all of the Fe–V2 pairs at 2.99 Å", "energy_meV_per_magnetic_atom": -43}, {"order": "spins opposed in all of the V1–V2 pairs at 2.97 Å, none of the Fe–Fe pairs at 2.98 Å and none of the Fe–V2 pairs at 2.99 Å", "energy_meV_per_magnetic_atom": -31}, {"order": "parallel spins", "energy_meV_per_magnetic_atom": 0}]}, "structure": {"cell": {"a": 10.316, "b": 5.957, "c": 5.931, "beta": 124.89}, "sites": [["Zn", "4i", 0.3743, 0, 0.6227], ["Fe", "4e", 0.25, 0.25, 0], ["V", "2a", 0, 0, 0], ["V", "2c", 0, 0, 0.5], ["O", "4i", 0.2354, 0, 0.7512], ["O", "4i", 0.2422, 0, 0.2208], ["O", "8j", 0.0087, 0.2289, 0.7627]], "relaxed_in": "r²SCAN+U (U = 2.5 eV on Fe and 1 eV on V)", "starting_structure": "a calculated one from the Alexandria database"}, "ground_state": {"method": "r²SCAN+U", "program": "dft", "energy_above_hull_meV_per_atom": 0}, "notes_on_the_results": {"notes": ["By their coarse meshes of k-points, the list's energies can be several meV off.", "The crystal's structure is within 0.1 Å of space group Imma.", "The crystal's relaxation began in space group Imma with 14 atoms in the primitive cell, and didn't keep that symmetry.", "Spins are opposed in all of the Fe–V1 pairs at 2.98 Å and in none of the Fe–Fe pairs at 2.98 Å.", "This is the lowest state found from 16 collinear starts. The list's distances and energies, per Fe or V atom, are from rougher runs with fewer k-points, on the structure relaxed from parallel spins. With the two compared states relaxed and with the full k-points, this state lies 64 meV per Fe or V atom below parallel spins. The list leaves out further states, from −38 up.", "The electrons with a U may settle in several states, and this is the lowest that a search found in this cell. The orbitals with a U have less symmetry than the starting structure, and the atoms were free to follow."]}}